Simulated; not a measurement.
{"step": "Ru(EtCp)(dmpd)* + H* → Ru(dmpd)* + EtCpH*", "abbreviations": {"dmpd": "2,4-dimethylpentadienyl, C7H11", "EtCpH": "1-ethylcyclopentadiene, C7H10", "EtCp": "ethylcyclopentadienyl, C7H9"}, "face": "Ru(10-11)", "about": "Part of a network of reactions for the thermal atomic layer deposition of Ru on itself. The slab was cut from the crystal at rev-vdW-DF2's lattice (a = 2.711, c = 4.276 Å), and is 6.5 Å thick, with its lowest 50% of atoms held. In rev-vdW-DF2 its surface energy is 10% above that of the lowest face that was tried, (0001). In rev-vdW-DF2's tests of this slab with Cl, CO and an adatom, a finer k-mesh than the energies' moved an energy of adsorption by up to 0.02 eV (1.0%), a wider cell (where the site was the same) by 0.008 eV (0.4%), and more held layers by 0.09 eV (4.8%), where the percentages are of those energies' mean size.", "method": "Plane-wave PAW DFT in our DFT code. rev-vdW-DF2 made the structures and vibrations, from starts that learned potentials proposed, and r²SCAN+rVV10, optB88-vdW and RPBE are single points on those structures. optB88-vdW is close kin to rev-vdW-DF2, so their agreement shows little, and RPBE has no dispersion, so it binds large fragments too weakly. A star marks what is adsorbed. Each fragment is alone in its cell on a clean face, where a film that grows is crowded and rough. Energies are electronic, with no zero-point energy unless they say so. The slab is Ru96, with its lowest 48 atoms held, in a cell of 1.59 nm² by 27.5 Å, with a dipole correction. Its k-mesh is 2×2 shifted for structures and 2×2 shifted for energies, which are extrapolated from a Gaussian smearing of 0.2 eV. Each energy had a search for lower electronic states. rev-vdW-DF2's also tested for a magnet, and the other methods have spin only where it found one. Wavenumbers are with the slab held still, so by the reduced mass the stretch of a bond to one of its atoms is too low, by up to about half where that atom is much the lighter. Reactants and products are each at their lowest found, and apart, from runs that aren't among those timed here. For a metal complex that any cycle doses, a whole silane, H2, O2, O3 and N2O, that is only among the forms in which it lands from the gas. Atoms count as bonded within 1.22 times the sum of their covalent radii plus 0.1 Å, and hollows of different stacking aren't told apart.", "search": "The learned potential PET-MAD began 64 scans, and refined the lowest. Another learned potential climbed from 32 copies of the lowest tops. DFT tried 3 of the lowest paths, and a lower one may exist. Moves between sites and conformers are taken to be faster than the step. One calculator jumped between all these structures, which is the likely cause of any warning on its trajectory's energy.", "known_errors": ["Against 15 barriers of small molecules on Ru, Rh, Ir and NiAl, derived from measurements (three are those of functionals that match molecular beams, one of them RPBE), the mean absolute error was 0.41 eV (46% of the mean size) in rev-vdW-DF2, 0.50 (55%) in r²SCAN+rVV10, 0.35 (39%) in optB88-vdW and 0.16 (18%) in RPBE. On average rev-vdW-DF2 put the 7 from the gas 0.56 eV (77%) too low, the 5 splittings on the surface 0.29 eV (31%) too low and the 3 recombinations 0.28 eV (22%) too high. In rev-vdW-DF2, 29 differences between them of over 0.2 eV (0.87 on average) were 58% off, and 86% had the right sign. So rev-vdW-DF2 missed our pass mark (0.2 eV and 25%, with differences under 50% off and 85% right in sign). RPBE met it. Trends between faces are barely tested. No measured case had a halogen, a precursor or a large ligand, or was on Mo or a silicide.", "In all 26 whole reactions that were checked against tabulated enthalpies (of metal halides, carbonyls and RuO₄), all four methods put the way from the gaseous precursor to the film too far uphill, by a mean 1.6 to 1.9 eV a molecule (47% to 57% of the mean size). Their spread doesn't show this error, and how it's shared among the steps is unknown.", "A random 162 steps were searched again on PET-MAD alone, about three times as hard and from another seed. In rev-vdW-DF2 its top was over 0.1 eV lower (about 14% of a typical barrier) in 24, and that much higher in 11. Only 10 of the lower ones were converged saddles that lead to the products, and those were at most 0.5 eV lower.", "As a test of the program alone, VASP made r²SCAN+rVV10 single points on the same structures for 1099 steps of smaller fragments without spin. Its barriers differed from our DFT code's by a mean 0.004 eV (0.6% of their mean size), and by at most 0.03."], "outcome": "On the lowest proposed path DFT couldn't converge this step's saddle, so the barrier is only an estimate, which may be too high or too low. The top is no stationary point: DFT relaxed it with its reacting coordinates held where PET-MAD's path was highest, and with springs on any other bond within the adsorbate that was about to part. Its distances from the slab were held too, as a first relaxation slid away from that point or was otherwise unsound. ", "reaction_energy_eV": {"rev-vdW-DF2": -2.81, "r²SCAN+rVV10": -3.04, "optB88-vdW": -2.68, "RPBE": -1.86, "range": "1.18 eV, 45% of their mean size (0.36 eV without RPBE)", "signs": "agree"}, "in_rev-vdW-DF2": {"apart": {"Ru(EtCp)(dmpd)*": "C to 1 Ru (×5)", "H*": "H to 3 Ru", "Ru(dmpd)*": "Ru to 5 Ru; C to 2 Ru; H to 1 Ru; C to 1 Ru (×3)", "EtCpH*": "C to 1 Ru (×2); C to 2 Ru (×2); H to 1 Ru"}, "at_the_top": {"bonds_to_the_slab_Å": {"Ru1–Ru(s)": [2.75, 2.98], "C2–Ru(s)": [2.4], "H4–Ru(s)": [1.92], "C5–Ru(s)": [2.15], "C10–Ru(s)": [2.15], "C13–Ru(s)": [2.2, 2.44], "H36–Ru(s)": [1.74, 1.78]}, "own_bonds_Å": {"Ru1–C2": 2.21, "Ru1–H4": 1.99, "C2–H4": 1.2, "C2–C5": 1.48, "C5–C6": 1.51, "C5–C10": 1.45, "Ru1–C12": 2.2, "C10–C12": 1.51, "Ru1–C13": 2.37, "C12–C13": 1.47, "Ru1–H15": 1.83, "C13–H15": 1.27, "C12–C16": 1.52, "C20–C24": 1.52, "Ru1–C27": 2.33, "C24–C27": 1.5, "Ru1–C28": 2.22, "C27–C28": 1.45, "Ru1–C30": 2.41, "C28–C30": 1.43, "C30–C32": 1.44, "C27–C34": 1.46, "C32–C34": 1.4}, "bader_charge_e": -0.56, "bader_charges_e": {"Ru1": 0.51, "C2": -0.3, "C5": -0.07, "C6": 0.01, "C10": -0.15, "C12": -0.07, "C13": -0.32, "C16": 0.03, "C20": 0.02, "C24": 0.06, "C27": -0.11, "C28": -0.12, "C30": -0.11, "C32": -0.04, "C34": -0.08}, "work_function_eV": {"clean": 5.2, "with_it": 3.86}, "d_band_centre_of_the_bonded_atoms_when_clean_eV": -1.38, "largest_move_of_a_slab_atom_Å": 0.11}}, "notes": ["Ru(EtCp)(dmpd)* is taken as it lands from the gas, with no full bond from its Ru to the slab. A form with one may be much lower, and may be the one in which it lands on another face.", "Whatever has over nine atoms other than H is in a wider cell than the rest. Each energy is taken against its own cell's clean slab.", "Another path has a saddle in rev-vdW-DF2, at +0.85 eV from this top."], "run_times": ["a search for a fragment's poses with the learned potential PET-MAD (131 atoms): 1,392 s on 16 vCPUs (AMD EPYC).", "a search for a step's saddles with the learned potential PET-MAD (132 atoms): 6,608 s on 16 vCPUs (AMD EPYC).", "rev-vdW-DF2 search for a saddle and its ends in our DFT code, with the learned potential PET-MAD choosing the steps, 2 runs (132 atoms): 3,838 to 32,339 s each on 16 vCPUs (AMD EPYC, Intel Xeon).", "rev-vdW-DF2 relaxation of a slab in our DFT code (96 atoms): 107 s on 16 vCPUs (Intel Xeon).", "rev-vdW-DF2 single point on a slab in our DFT code, with a search for lower electronic states, 3 runs (96 to 132 atoms): 41 to 1,041 s each on 16 vCPUs (AMD EPYC, Intel Xeon).", "r²SCAN+rVV10 single point on a slab in our DFT code, with a search for lower electronic states, 2 runs (96 to 132 atoms): 284 to 622 s each on 16 vCPUs (AMD EPYC, Intel Xeon).", "optB88-vdW single point on a slab in our DFT code, with a search for lower electronic states, 2 runs (96 to 132 atoms): 58 to 105 s each on 16 vCPUs (AMD EPYC, Intel Xeon).", "RPBE single point on a slab in our DFT code, with a search for lower electronic states, 2 runs (96 to 132 atoms): 48 to 61 s each on 16 vCPUs (AMD EPYC).", "searches for saddles and their ends with a learned potential, and not DFT (132 atoms): 38 s on one shared H100.", "rev-vdW-DF2 relaxation of a held top in our DFT code, with the learned potential PET-MAD choosing the steps (132 atoms): 478 s on 16 vCPUs (Intel Xeon).", "rev-vdW-DF2 force constants of an adsorbate by finite differences in our DFT code, 6 runs (132 atoms): 1,660 to 5,079 s each on 16 vCPUs (AMD EPYC, Intel Xeon)."]}